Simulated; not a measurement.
{"material": "amorphous In₆₈Ga₂₅Al₇ oxide", "family": "amorphous oxide semiconductors", "design": {"base": "In", "second": "Ga", "second_percent": 25, "third": "Al", "third_percent": 7, "fourth": null, "fourth_percent": 0}, "nominal_atomic_percent": {"Al": 2.8, "Ga": 10.0, "In": 27.2, "O": 60.0}, "method": "One cell of this glass, which learned potentials quenched from the melt and DFT then relaxed. One cell's values scatter about the glass's. Springs kept the hot anions from pairing. So fast a quench leaves more disorder than a real glass has, and the composition may really crystallise or unmix. VASP then calculated the cells in r²SCAN+rVV10 at one k-point, without spin. A cell counts as relaxed if no force is over 0.15 eV/Å. A learned potential proposes how the ions follow a strain or a field, and directions in which it slides are pinned. That can leave one cell's modulus a fifth too high. The moduli are Voigt's averages, an upper bound. Neighbours are counted within 1.32 times the cation's usual distance to its three nearest anions, and their means are over the cations. The mean bond length averages each kind of bond's median. The formation energy is from the elements' crystals and molecules, whose runs had their own cutoff and k-meshes, with no correction. The electrons' responses are plain r²SCAN's. ε∞ is from our DFT code, by perturbation theory on a 3×3×3 mesh, with the cells as VASP had relaxed them. The ions' part of κ is VASP's, with Born charges from a finite field at one k-point. The spectrum is VASP's, of independent electrons on a 3×3×3 mesh, with the empty bands raised by HSE06's shift. Tauc's line is fitted where α is 30,000 to 200,000 per cm, and no gap is given where it ends well below the cells' lowest transitions. The index is at 633 nm, from our DFT code's ε∞, with that spectrum's dispersion.", "check_against_measurements": {"summary": "Against measurements on dense films and bulk glasses of oxides and oxynitrides, this method's mean error, and its root-mean-square error in a change, were: density 1% low and 5% (45 cases); Young's modulus 18% low and 21% (29 cases); index 1% high and 3% (34 cases); dielectric constant κ 3% low and 37% (76 cases); Tauc gap 13% low and 23% (31 cases, and 1 with no value). Over amorphous materials of all sorts, they were 1% high and 2% for 50 bond lengths, and 1% high and 13% for 53 coordination numbers. No formation energy or thermal conductivity was compared. Those cases had ε∞ from VASP's finite field at one k-point, so the index and κ with our DFT code's ε∞ haven't been compared with measurements.", "properties": {"density": {"bar": "met", "least_change_taken_as_resolved": "12%"}, "Young's modulus": {"bar": "missed, with an error in a change of 21% (23% among films), against a bar of 11% and 64% for predicting no change", "least_change_taken_as_resolved": "26%"}, "refractive index": {"bar": "missed, with an error in a change of 4.1% among films, against a bar of 3.5% and 19% for predicting no change", "least_change_taken_as_resolved": "7%"}, "dielectric constant κ": {"bar": "missed, with an error in a change of 37% (45% among films), against a bar of 15% and 90% for predicting no change", "least_change_taken_as_resolved": "57%"}, "mean bond length": {"bar": "missed, with an error in a change of 2.7% among films, against a bar of 2% and 22% for predicting no change", "least_change_taken_as_resolved": "4%"}, "mean coordination number": {"bar": "missed, with an error in a change of 13% (15% among films), against a bar of 10% and 69% for predicting no change", "least_change_taken_as_resolved": "17%"}}}, "atoms_in_the_cell": {"Al": 2, "Ga": 10, "In": 28, "O": 60}, "density_g_per_cm3": 6.181, "youngs_modulus_gpa": 89.804, "mean_coordination": 5.075, "mean_bond_length_angstrom": 2.068, "formation_energy_ev_per_atom": -1.891, "static_dielectric_constant": 16.364, "refractive_index": 2.083, "bulk_modulus_gpa": 84.748, "shear_modulus_gpa": 33.929, "electronic_dielectric_constant": 4.117, "hse06_gap_between_levels_at_gamma_ev": 2.485, "failures": [], "structure_from_the_learned_potential": {"cubic_cell_side_angstrom": 11.019, "positions_angstrom": {"Al": [[2.675, 9.152, 10.628], [1.918, 0.191, 8.664]], "Ga": [[2.506, 4.269, 6.499], [5.023, 3.187, 6.163], [2.864, 0.907, 5.63], [0.124, 4.812, 4.383], [2.082, 8.078, 7.724], [0.042, 0.378, 4.636], [7.39, 0.813, 0.792], [9.202, 2.664, 10.011], [9.858, 5.367, 10.78], [10.095, 8.172, 4.306]], "In": [[6.051, 0.157, 6.382], [8.198, 8.447, 1.011], [8.84, 2.801, 5.688], [10.973, 5.266, 7.928], [2.699, 4.203, 1.98], [6.688, 2.962, 8.647], [8.35, 10.746, 3.945], [7.9, 8.701, 7.188], [5.713, 4.976, 3.522], [6.675, 7.938, 4.028], [10.645, 2.587, 2.266], [8.153, 5.726, 6.194], [1.472, 2.907, 9.959], [10.912, 0.073, 0.3], [5.997, 9.203, 9.843], [2.456, 10.111, 2.779], [4.721, 6.833, 6.739], [2.58, 7.203, 4.338], [4.506, 7.464, 1.501], [9.967, 0.487, 7.599], [7.144, 6.147, 9.684], [8.712, 5.221, 2.547], [4.121, 0.99, 0.195], [10.111, 8.1, 9.437], [0.882, 7.39, 1.59], [5.874, 3.813, 0.573], [5.159, 1.462, 3.219], [3.691, 5.853, 10.02]], "O": [[0.922, 1.846, 0.765], [8.389, 6.329, 0.647], [10.602, 1.598, 5.984], [6.217, 9.792, 7.882], [5.408, 7.209, 10.487], [8.697, 8.763, 3.111], [5.446, 4.607, 9.657], [1.682, 4.133, 8.111], [5.417, 1.905, 7.433], [7.859, 8.137, 9.599], [3.478, 7.049, 8.406], [2.529, 4.412, 10.924], [10.016, 4.639, 6.186], [9.576, 3.637, 3.883], [4.203, 9.981, 10.517], [1.633, 9.892, 0.838], [7.822, 3.921, 10.182], [0.47, 7.299, 7.972], [7.129, 10.12, 0.311], [9.271, 6.015, 8.977], [4.538, 0.427, 5.002], [0.307, 0.764, 9.223], [3.011, 8.153, 6.138], [4.26, 2.73, 1.601], [2.781, 7.517, 0.226], [2.004, 0.126, 6.972], [10.05, 4.286, 1.234], [9.12, 1.416, 0.357], [10.083, 9.939, 5.142], [10.044, 9.22, 0.259], [10.138, 0.694, 3.031], [6.967, 9.499, 5.285], [7.481, 5.948, 4.18], [9.524, 9.626, 8.084], [3.142, 2.701, 5.811], [4.291, 4.78, 6.763], [7.212, 3.884, 6.668], [7.075, 0.813, 2.616], [9.082, 7.549, 5.849], [7.051, 3.987, 2.209], [8.616, 1.907, 8.416], [2.885, 1.356, 9.591], [1.57, 5.485, 5.461], [10.598, 3.824, 9.683], [4.918, 6.656, 4.623], [0.862, 8.517, 3.427], [3.682, 8.515, 3.085], [0.098, 6.728, 10.85], [2.165, 6.122, 2.616], [4.08, 0.147, 2.065], [1.173, 3.601, 3.307], [6.42, 7.856, 2.042], [6.113, 1.768, 10.769], [6.726, 6.811, 7.401], [1.795, 0.461, 4.173], [5.502, 3.145, 4.414], [4.636, 5.354, 1.727], [10.35, 6.343, 3.526], [7.834, 0.987, 5.592], [1.925, 9.45, 9.055]]}}, "structure_relaxed_by_dft": {"cubic_cell_side_angstrom": 10.979, "positions_angstrom": {"Al": [[2.647, 9.113, 10.6], [1.893, 0.205, 8.634]], "Ga": [[2.524, 4.279, 6.488], [5.058, 3.211, 6.17], [2.857, 0.919, 5.613], [0.117, 4.79, 4.383], [2.063, 8.105, 7.675], [0.061, 0.391, 4.605], [7.366, 0.825, 0.79], [9.18, 2.635, 9.941], [9.794, 5.317, 10.702], [10.072, 8.147, 4.302]], "In": [[6.02, 0.145, 6.365], [8.177, 8.414, 1.006], [8.783, 2.792, 5.657], [10.958, 5.274, 7.879], [2.672, 4.137, 1.999], [6.634, 2.91, 8.656], [8.327, 10.704, 3.927], [7.883, 8.673, 7.16], [5.698, 4.946, 3.523], [6.607, 7.916, 3.995], [10.6, 2.584, 2.262], [8.121, 5.705, 6.19], [1.473, 2.905, 9.919], [10.888, 0.092, 0.347], [5.971, 9.161, 9.812], [2.476, 10.058, 2.779], [4.709, 6.868, 6.725], [2.594, 7.168, 4.33], [4.478, 7.403, 1.468], [9.954, 0.491, 7.534], [7.106, 6.115, 9.625], [8.669, 5.202, 2.522], [4.074, 0.969, 0.207], [10.092, 8.09, 9.412], [0.811, 7.251, 1.627], [5.821, 3.804, 0.577], [5.143, 1.444, 3.216], [3.631, 5.804, 9.931]], "O": [[0.958, 1.876, 0.779], [8.353, 6.294, 0.635], [10.576, 1.634, 5.935], [6.15, 9.715, 7.84], [5.366, 7.154, 10.422], [8.666, 8.726, 3.105], [5.403, 4.562, 9.604], [1.737, 4.194, 8.133], [5.374, 1.873, 7.419], [7.841, 8.11, 9.578], [3.446, 7.068, 8.372], [2.52, 4.389, 10.911], [9.985, 4.613, 6.156], [9.506, 3.625, 3.853], [4.176, 9.934, 10.449], [1.676, 9.953, 0.827], [7.805, 3.913, 10.152], [0.458, 7.304, 7.922], [7.11, 10.088, 0.31], [9.218, 5.983, 8.891], [4.517, 0.39, 4.979], [0.293, 0.804, 9.2], [3.012, 8.188, 6.097], [4.227, 2.694, 1.609], [2.727, 7.478, 0.239], [1.957, 0.112, 6.934], [10.06, 4.292, 1.235], [9.105, 1.43, 0.372], [10.056, 9.918, 5.143], [10.04, 9.186, 0.285], [10.118, 0.668, 2.981], [6.94, 9.459, 5.263], [7.457, 5.936, 4.173], [9.485, 9.612, 8.074], [3.152, 2.712, 5.798], [4.302, 4.806, 6.76], [7.144, 3.862, 6.644], [7.066, 0.827, 2.621], [9.087, 7.51, 5.845], [7.026, 3.951, 2.195], [8.561, 1.881, 8.357], [2.885, 1.363, 9.534], [1.558, 5.498, 5.469], [10.565, 3.804, 9.613], [4.884, 6.621, 4.616], [0.873, 8.481, 3.418], [3.698, 8.457, 3.071], [0.089, 6.679, 10.785], [2.157, 6.056, 2.633], [4.126, 0.092, 2.058], [1.168, 3.554, 3.35], [6.394, 7.805, 2.008], [6.08, 1.763, 10.713], [6.705, 6.793, 7.383], [1.811, 0.487, 4.128], [5.494, 3.118, 4.404], [4.612, 5.309, 1.739], [10.334, 6.323, 3.472], [7.81, 0.97, 5.584], [1.871, 9.432, 9.042]]}}, "run_times": ["r²SCAN response to a field in our DFT code, 4 runs (100 atoms): 27 to 29 s each on one H100."]}